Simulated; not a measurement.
{"material": "amorphous Al₁O₀.₆N₀.₆ on Si₃Ge", "family": "amorphous insulators on silicon, germanium and other cubic channels", "design": {"channel": "Si3Ge", "host": "Al", "guest": "Al", "share": 0.5, "nitrogen": 0.5}, "what": "one periodic stack of amorphous Al₁O₀.₆N₀.₆ and Si₃Ge(001), with two interfaces", "formula": "Al71Ge24N49O49Si64", "method": "A stack is periodic, with two abrupt interfaces on Si₃Ge(001), and has no native oxide, interlayer, hydrogen or fixed charge. The insulator has just enough extra anions to take the electrons of the faces' cut bonds. The channel is an unstrained, ordered cell of eight atoms, and not a random alloy. The insulator was melted and quenched between the faces by the learned potential PET-MAD, with every mass set to 25 u, under restraints that keep the channel whole, its back bonds free of anions, the anions apart and the film unpolarised. Then r²SCAN relaxed it for up to about eight steps at one k-point, with the channel's inner planes held, and lined up the two sides by the potentials at their atoms. The insulator's edges are medians over 6 cells of the glass alone, which PET-MAD quenched and r²SCAN relaxed. They are from PBE0 with 1/ε∞ of exact exchange, in one snapshot of PET-MAD's zero-point and 300 K vibrations. The channel's edges are HSE06's at r²SCAN's lattice, with the valence edge raised as spin–orbit coupling raises r²SCAN's. The code is our DFT code, but for the channel's lattice and spin–orbit shift and the glass's ε∞, which are VASP's.", "check_against_measurements": {"summary": "This method failed its check, against internal photoemission from one group on 12 channels and photoemission from seven groups on silicon. Between channels, a change in the insulator's conduction edge over the channel's valence edge was 0.68 eV off (root mean square), where 0.5 was allowed and predicting no change gives 0.70. A change of insulator was 0.69 eV off for electrons, against 0.64, and 0.87 for holes, against 0.92. Without silica, both were about twice as far off as predicting no change. Against internal photoemission, the conduction edges of insulators other than silica lay 0.5 eV too low on silicon, on average, and 0.5 eV too high on germanium. Barriers for holes were 0.7 eV too high on average, and Al₂O₃'s and HfO₂'s on silicon 0.9 to 2.3 eV too high. Nine of the alloy channels weren't compared, SiGe among them. The channel's gap, which the barrier for electrons subtracts, is unchecked, as are the density, the permittivity and the bonds.", "properties": {}}, "caveats": ["The potential feels no long-range field, and it sets where the ions near the interface end up, and so the interface's dipole. Melting eight pairs again in r²SCAN moved their mean barriers by up to 0.7 eV, and the standard errors leave that out.", "A stack has a gap if r²SCAN gives it over 0.3 eV at its one k-point. The others are averaged in, and the mean is unsound if they are the majority.", "By our own rule, a cell is partly crystallised if its cations' strongest Bragg peak is over half a perfect crystal's. Glassy ones have 0.15 to 0.4 of it, and some lie between.", "The hybrid's gaps of these glasses can miss those of real films by about 2 eV either way. Silica's is 9.9 eV against a measured 8.9 (Afanas'ev and Stesmans, 2000)."], "against_photoemission": "This very pair wasn't compared. In the check's Al₂O₃ on Si, the insulator's conduction edge over the channel's valence edge is 1.37 eV below the median of 4 series of measurements (whose values span 0.6 eV), and the barrier for holes is 1.87 eV above the median of 6 series of measurements (whose values span 1.0 eV). In the check's AlN on Si, the insulator's conduction edge over the channel's valence edge is 1.70 eV below one group's measured value, and the barrier for holes is 0.53 eV below what follows from that group's gap of the insulator. Nitrogen moves the valence edge, and this design may miss by another amount.", "this_stack": {"electron_barrier_ev": null, "hole_barrier_ev": null, "r2scan_gap_at_one_k_point_ev": 0.087}, "mean_of_all_stacks": {"electron_barrier_ev": null, "hole_barrier_ev": null, "percent_with_a_gap": 60.0}, "partly_crystallised": false, "strongest_bragg_peak_of_the_cations": 0.175, "mean_atom_of_the_channel_faces": {"bonds_to_insulator_anions": 1.812, "bonds_to_insulator_cations": 0.312, "bonds_along_the_face": 0.125, "share_with_under_four_bonds": 0.0}, "largest_force_left_ev_angstrom": 0.042, "quench_ps": 13.8, "structure_from_learned_potential": {"lattice_angstrom": [[10.99, 0.0, 0.0], [0.0, 10.99, 0.0], [0.0, 0.0, 32.755]], "sites_fractional": [["Si", 0.0068, 0.037, 0.418], ["Si", 0.2293, 0.2263, 0.4275], ["Si", 0.9718, 0.4467, 0.4292], ["Si", 0.2503, 0.7753, 0.4125], ["Si", 0.46, 0.9836, 0.428], ["Si", 0.7634, 0.2604, 0.4188], ["Si", 0.5552, 0.5408, 0.4229], ["Si", 0.7131, 0.707, 0.4231], ["Ge", 0.1224, 0.3678, 0.3813], ["Si", 0.3715, 0.1284, 0.3819], ["Ge", 0.1118, 0.8896, 0.3742], ["Si", 0.385, 0.629, 0.3817], ["Ge", 0.6257, 0.3796, 0.3787], ["Si", 0.8759, 0.1386, 0.3732], ["Ge", 0.6175, 0.872, 0.3847], ["Si", 0.8788, 0.6164, 0.3847], ["Si", 0.0048, 0.2543, 0.3336], ["Ge", 0.2534, 0.0067, 0.3349], ["Si", 0.994, 0.7447, 0.3375], ["Ge", 0.2527, 0.5007, 0.3392], ["Si", 0.4983, 0.2502, 0.338], ["Ge", 0.7475, 0.9987, 0.3379], ["Si", 0.4994, 0.7519, 0.3366], ["Ge", 0.7557, 0.503, 0.3364], ["Si", 0.1236, 0.1264, 0.2936], ["Si", 0.3764, 0.3736, 0.2936], ["Si", 0.1236, 0.6264, 0.2936], ["Si", 0.3764, 0.8736, 0.2936], ["Si", 0.6236, 0.1264, 0.2936], ["Si", 0.8764, 0.3736, 0.2936], ["Si", 0.6236, 0.6264, 0.2936], ["Si", 0.8764, 0.8736, 0.2936], ["Si", 0.9986, 0.0014, 0.2526], ["Si", 0.2514, 0.2486, 0.2526], ["Si", 0.9986, 0.5014, 0.2526], ["Si", 0.2514, 0.7486, 0.2526], ["Si", 0.4986, 0.0014, 0.2526], ["Si", 0.7514, 0.2486, 0.2526], ["Si", 0.4986, 0.5014, 0.2526], ["Si", 0.7514, 0.7486, 0.2526], ["Ge", 0.1236, 0.3736, 0.2106], ["Si", 0.3764, 0.1264, 0.2106], ["Ge", 0.1236, 0.8736, 0.2106], ["Si", 0.3764, 0.6264, 0.2106], ["Ge", 0.6236, 0.3736, 0.2106], ["Si", 0.8764, 0.1264, 0.2106], ["Ge", 0.6236, 0.8736, 0.2106], ["Si", 0.8764, 0.6264, 0.2106], ["Si", 0.9986, 0.2486, 0.1678], ["Ge", 0.2514, 0.0014, 0.1678], ["Si", 0.9986, 0.7486, 0.1678], ["Ge", 0.2514, 0.5014, 0.1678], ["Si", 0.4986, 0.2486, 0.1678], ["Ge", 0.7514, 0.0014, 0.1678], ["Si", 0.4986, 0.7486, 0.1678], ["Ge", 0.7514, 0.5014, 0.1678], ["Si", 0.1236, 0.1264, 0.1258], ["Si", 0.3764, 0.3736, 0.1258], ["Si", 0.1236, 0.6264, 0.1258], ["Si", 0.3764, 0.8736, 0.1258], ["Si", 0.6236, 0.1264, 0.1258], ["Si", 0.8764, 0.3736, 0.1258], ["Si", 0.6236, 0.6264, 0.1258], ["Si", 0.8764, 0.8736, 0.1258], ["Si", 0.0005, 0.0017, 0.0874], ["Si", 0.2474, 0.257, 0.0852], ["Si", 0.0001, 0.5009, 0.0829], ["Si", 0.2525, 0.7479, 0.0835], ["Si", 0.4944, 0.0076, 0.0842], ["Si", 0.7512, 0.2538, 0.0822], ["Si", 0.5065, 0.4953, 0.0837], ["Si", 0.7458, 0.7539, 0.0833], ["Ge", 0.136, 0.3864, 0.0396], ["Si", 0.377, 0.1438, 0.0442], ["Ge", 0.1252, 0.8827, 0.0447], ["Si", 0.3817, 0.6195, 0.0437], ["Ge", 0.6283, 0.3764, 0.0351], ["Si", 0.8979, 0.1387, 0.0457], ["Ge", 0.6172, 0.8861, 0.0407], ["Si", 0.8773, 0.6308, 0.0427], ["Si", 0.0392, 0.2367, 0.9977], ["Ge", 0.2366, 0.0328, 0.0021], ["Si", 0.9738, 0.7846, 0.0046], ["Ge", 0.2753, 0.499, 0.9924], ["Si", 0.4744, 0.2705, 0.9934], ["Ge", 0.7766, 0.0085, 0.0045], ["Si", 0.5164, 0.7285, 0.0014], ["Ge", 0.7455, 0.5328, 0.9909], ["Al", 0.4758, 0.8533, 0.6813], ["N", 0.6887, 0.5437, 0.7912], ["Al", 0.381, 0.462, 0.7396], ["N", 0.9299, 0.4336, 0.8542], ["Al", 0.6457, 0.6375, 0.8353], ["N", 0.6794, 0.8141, 0.5642], ["O", 0.6832, 0.5696, 0.5313], ["N", 0.281, 0.3376, 0.7578], ["Al", 0.9534, 0.1283, 0.6306], ["Al", 0.6544, 0.7267, 0.518], ["N", 0.0298, 0.3286, 0.7585], ["O", 0.5054, 0.3439, 0.8921], ["O", 0.9469, 0.8814, 0.8994], ["O", 0.3499, 0.8701, 0.4397], ["O", 0.4699, 0.2499, 0.8125], ["N", 0.8052, 0.2219, 0.8137], ["N", 0.5477, 0.2531, 0.5163], ["N", 0.6709, 0.1067, 0.6901], ["O", 0.4302, 0.1292, 0.7332], ["O", 0.2808, 0.0901, 0.8037], ["Al", 0.2027, 0.5977, 0.9254], ["Al", 0.304, 0.3662, 0.6595], ["Al", 0.0322, 0.0363, 0.7105], ["N", 0.1814, 0.7432, 0.6731], ["Al", 0.2221, 0.089, 0.9235], ["O", 0.4403, 0.6995, 0.6921], ["N", 0.9159, 0.576, 0.7626], ["Al", 0.7487, 0.8054, 0.6933], ["Al", 0.3218, 0.0864, 0.6937], ["O", 0.3481, 0.1572, 0.5604], ["O", 0.1463, 0.3343, 0.6734], ["O", 0.7805, 0.3428, 0.7332], ["Al", 0.6603, 0.6708, 0.9246], ["Al", 0.0642, 0.5402, 0.5636], ["O", 0.5404, 0.1873, 0.9591], ["N", 0.8324, 0.0071, 0.6153], ["O", 0.4799, 0.7455, 0.5061], ["N", 0.8575, 0.356, 0.4425], ["N", 0.1611, 0.4083, 0.546], ["Al", 0.0072, 0.3736, 0.6477], ["Al", 0.9041, 0.0769, 0.5082], ["Al", 0.3472, 0.8506, 0.9329], ["N", 0.8488, 0.9584, 0.8276], ["Al", 0.5894, 0.4211, 0.5183], ["Al", 0.9215, 0.4367, 0.7342], ["Al", 0.1965, 0.4143, 0.4908], ["N", 0.4684, 0.0234, 0.4809], ["N", 0.7391, 0.0891, 0.5316], ["O", 0.0411, 0.5376, 0.6193], ["N", 0.3889, 0.3791, 0.6113], ["N", 0.9195, 0.9959, 0.4573], ["Al", 0.2849, 0.6553, 0.7078], ["Al", 0.5572, 0.5842, 0.6853], ["N", 0.9128, 0.771, 0.6746], ["Al", 0.6219, 0.8718, 0.7755], ["Al", 0.1416, 0.6711, 0.625], ["Al", 0.8549, 0.286, 0.86], ["Al", 0.5294, 0.463, 0.5983], ["N", 0.7476, 0.7587, 0.4717], ["N", 0.055, 0.0093, 0.6558], ["Al", 0.8539, 0.61, 0.6618], ["O", 0.6329, 0.0354, 0.7817], ["O", 0.3186, 0.2018, 0.891], ["Al", 0.1946, 0.8979, 0.6474], ["O", 0.9446, 0.1605, 0.8867], ["Al", 0.8856, 0.9379, 0.7689], ["Al", 0.8, 0.1944, 0.7071], ["O", 0.0676, 0.4768, 0.4662], ["Al", 0.3558, 0.3535, 0.9142], ["O", 0.1602, 0.5341, 0.8169], ["N", 0.0898, 0.8242, 0.6032], ["Al", 0.1876, 0.1548, 0.8435], ["N", 0.8957, 0.092, 0.74], ["O", 0.0487, 0.7322, 0.9667], ["Al", 0.5636, 0.9059, 0.8721], ["N", 0.7732, 0.068, 0.9489], ["Al", 0.863, 0.5398, 0.8139], ["N", 0.6916, 0.8315, 0.9055], ["O", 0.056, 0.6748, 0.531], ["O", 0.4072, 0.891, 0.8824], ["Al", 0.6199, 0.1198, 0.4906], ["Al", 0.7839, 0.8203, 0.8531], ["O", 0.2771, 0.566, 0.4939], ["O", 0.3512, 0.6044, 0.7631], ["Al", 0.4135, 0.2001, 0.6069], ["N", 0.2226, 0.764, 0.9079], ["N", 0.6281, 0.6467, 0.9801], ["Al", 0.6462, 0.1488, 0.921], ["O", 0.1501, 0.6671, 0.7429], ["O", 0.2359, 0.6055, 0.5871], ["N", 0.5958, 0.079, 0.8708], ["O", 0.3463, 0.2056, 0.6582], ["Al", 0.222, 0.6637, 0.7904], ["N", 0.135, 0.142, 0.9721], ["O", 0.5912, 0.5748, 0.8833], ["N", 0.8641, 0.8749, 0.9857], ["O", 0.2304, 0.8309, 0.5166], ["Al", 0.1585, 0.0114, 0.7747], ["N", 0.9289, 0.9119, 0.5324], ["Al", 0.6465, 0.212, 0.5628], ["Al", 0.891, 0.5542, 0.8933], ["Al", 0.1734, 0.6866, 0.4946], ["O", 0.2486, 0.4626, 0.8975], ["Al", 0.7193, 0.0864, 0.8243], ["Al", 0.0541, 0.7627, 0.9141], ["O", 0.9436, 0.2976, 0.9661], ["N", 0.6326, 0.856, 0.6533], ["N", 0.7426, 0.2849, 0.9047], ["O", 0.5588, 0.5954, 0.6278], ["N", 0.767, 0.8248, 0.7506], ["N", 0.3131, 0.9918, 0.9559], ["Al", 0.657, 0.7308, 0.6118], ["Al", 0.1556, 0.3893, 0.7918], ["O", 0.1511, 0.7249, 0.4448], ["O", 0.6834, 0.1605, 0.4442], ["N", 0.1571, 0.0156, 0.876], ["N", 0.8182, 0.6577, 0.853], ["Al", 0.1535, 0.2736, 0.7246], ["N", 0.3755, 0.3702, 0.9703], ["Al", 0.7786, 0.5032, 0.5699], ["N", 0.2822, 0.2775, 0.4735], ["O", 0.0089, 0.2648, 0.6046], ["Al", 0.6561, 0.4303, 0.7512], ["N", 0.0459, 0.9026, 0.7479], ["O", 0.0526, 0.0997, 0.8101], ["O", 0.4439, 0.7636, 0.9604], ["Al", 0.9374, 0.1983, 0.7815], ["O", 0.9245, 0.4518, 0.5551], ["O", 0.7893, 0.6146, 0.6112], ["Al", 0.0718, 0.8337, 0.5487], ["Al", 0.3805, 0.8746, 0.4964], ["N", 0.6627, 0.3799, 0.5757], ["Al", 0.5742, 0.0612, 0.7311], ["Al", 0.4313, 0.5913, 0.5018], ["Al", 0.8719, 0.8591, 0.4819], ["N", 0.3465, 0.9481, 0.6651], ["N", 0.1795, 0.1084, 0.7261], ["Al", 0.0553, 0.7635, 0.7138], ["N", 0.7686, 0.5321, 0.9329], ["N", 0.5292, 0.4989, 0.4713], ["Al", 0.2993, 0.465, 0.5728], ["N", 0.716, 0.6333, 0.6974], ["O", 0.228, 0.8084, 0.8144], ["Al", 0.8677, 0.2034, 0.9326], ["N", 0.049, 0.5951, 0.9013], ["N", 0.6139, 0.8062, 0.8273], ["Al", 0.1043, 0.4672, 0.8644], ["O", 0.3055, 0.4988, 0.6907], ["O", 0.4495, 0.5049, 0.5484], ["O", 0.1244, 0.1195, 0.4334], ["Al", 0.2525, 0.8689, 0.8626], ["O", 0.9262, 0.4753, 0.681], ["Al", 0.7821, 0.9464, 0.5631], ["Al", 0.3885, 0.1943, 0.5102], ["Al", 0.3683, 0.2029, 0.7761], ["Al", 0.6488, 0.4251, 0.9036], ["Al", 0.4789, 0.2047, 0.8619], ["Al", 0.7737, 0.6525, 0.7515], ["Al", 0.8171, 0.9085, 0.9331], ["Al", 0.9842, 0.017, 0.8609], ["O", 0.5737, 0.135, 0.6059], ["Al", 0.0211, 0.3119, 0.553], ["O", 0.5279, 0.9019, 0.7313], ["N", 0.5304, 0.4478, 0.7179], ["O", 0.9957, 0.1929, 0.522], ["O", 0.1525, 0.3127, 0.8401], ["Al", 0.6704, 0.029, 0.641], ["O", 0.9105, 0.2357, 0.6694], ["Al", 0.9552, 0.8867, 0.6341]]}, "structure_after_r2scan": {"lattice_angstrom": [[10.99, 0.0, 0.0], [0.0, 10.99, 0.0], [0.0, 0.0, 32.755]], "sites_fractional": [["Si", 0.0047, 0.0285, 0.4185], ["Si", 0.2286, 0.2178, 0.4274], ["Si", 0.9732, 0.4436, 0.4276], ["Si", 0.2497, 0.7663, 0.4122], ["Si", 0.4566, 0.9751, 0.4282], ["Si", 0.7621, 0.251, 0.4177], ["Si", 0.5541, 0.5345, 0.4235], ["Si", 0.7108, 0.6992, 0.4236], ["Ge", 0.127, 0.363, 0.3801], ["Si", 0.371, 0.1229, 0.3817], ["Ge", 0.1122, 0.884, 0.3743], ["Si", 0.3854, 0.623, 0.3811], ["Ge", 0.6226, 0.3759, 0.3779], ["Si", 0.8765, 0.1285, 0.3723], ["Ge", 0.6172, 0.867, 0.385], ["Si", 0.8772, 0.6144, 0.3841], ["Si", 0.0018, 0.2514, 0.3341], ["Ge", 0.2513, 0.0043, 0.3349], ["Si", 0.9928, 0.7424, 0.3372], ["Ge", 0.2525, 0.5001, 0.3384], ["Si", 0.4964, 0.2467, 0.3376], ["Ge", 0.7439, 0.9947, 0.3374], ["Si", 0.4981, 0.7497, 0.3366], ["Ge", 0.7545, 0.5005, 0.3363], ["Si", 0.1236, 0.1264, 0.2936], ["Si", 0.3764, 0.3736, 0.2936], ["Si", 0.1236, 0.6264, 0.2936], ["Si", 0.3764, 0.8736, 0.2936], ["Si", 0.6236, 0.1264, 0.2936], ["Si", 0.8764, 0.3736, 0.2936], ["Si", 0.6236, 0.6264, 0.2936], ["Si", 0.8764, 0.8736, 0.2936], ["Si", 0.9986, 0.0014, 0.2526], ["Si", 0.2514, 0.2486, 0.2526], ["Si", 0.9986, 0.5014, 0.2526], ["Si", 0.2514, 0.7486, 0.2526], ["Si", 0.4986, 0.0014, 0.2526], ["Si", 0.7514, 0.2486, 0.2526], ["Si", 0.4986, 0.5014, 0.2526], ["Si", 0.7514, 0.7486, 0.2526], ["Ge", 0.1236, 0.3736, 0.2106], ["Si", 0.3764, 0.1264, 0.2106], ["Ge", 0.1236, 0.8736, 0.2106], ["Si", 0.3764, 0.6264, 0.2106], ["Ge", 0.6236, 0.3736, 0.2106], ["Si", 0.8764, 0.1264, 0.2106], ["Ge", 0.6236, 0.8736, 0.2106], ["Si", 0.8764, 0.6264, 0.2106], ["Si", 0.9986, 0.2486, 0.1678], ["Ge", 0.2514, 0.0014, 0.1678], ["Si", 0.9986, 0.7486, 0.1678], ["Ge", 0.2514, 0.5014, 0.1678], ["Si", 0.4986, 0.2486, 0.1678], ["Ge", 0.7514, 0.0014, 0.1678], ["Si", 0.4986, 0.7486, 0.1678], ["Ge", 0.7514, 0.5014, 0.1678], ["Si", 0.1236, 0.1264, 0.1258], ["Si", 0.3764, 0.3736, 0.1258], ["Si", 0.1236, 0.6264, 0.1258], ["Si", 0.3764, 0.8736, 0.1258], ["Si", 0.6236, 0.1264, 0.1258], ["Si", 0.8764, 0.3736, 0.1258], ["Si", 0.6236, 0.6264, 0.1258], ["Si", 0.8764, 0.8736, 0.1258], ["Si", 0.0023, 0.9991, 0.087], ["Si", 0.2473, 0.2557, 0.0849], ["Si", 0.0009, 0.4988, 0.0831], ["Si", 0.2533, 0.7454, 0.0836], ["Si", 0.4952, 0.0054, 0.0844], ["Si", 0.7528, 0.2509, 0.0823], ["Si", 0.5059, 0.4947, 0.0835], ["Si", 0.7451, 0.7523, 0.0833], ["Ge", 0.1319, 0.3802, 0.0388], ["Si", 0.3749, 0.1374, 0.0446], ["Ge", 0.124, 0.8764, 0.0443], ["Si", 0.3781, 0.6148, 0.0431], ["Ge", 0.6257, 0.3701, 0.0356], ["Si", 0.8955, 0.1327, 0.0454], ["Ge", 0.6139, 0.8809, 0.0403], ["Si", 0.8747, 0.6253, 0.0436], ["Si", 0.0352, 0.2273, 0.9972], ["Ge", 0.2365, 0.0257, 0.0018], ["Si", 0.9711, 0.7756, 0.0048], ["Ge", 0.2742, 0.4901, 0.9915], ["Si", 0.4719, 0.2609, 0.9938], ["Ge", 0.7748, 0.9995, 0.0047], ["Si", 0.5138, 0.7223, 0.0007], ["Ge", 0.744, 0.5254, 0.9917], ["Al", 0.4679, 0.8363, 0.6814], ["N", 0.6768, 0.5267, 0.7919], ["Al", 0.3714, 0.4459, 0.7395], ["N", 0.9219, 0.4187, 0.8546], ["Al", 0.6363, 0.6218, 0.8362], ["N", 0.6753, 0.799, 0.5646], ["O", 0.6803, 0.5549, 0.5313], ["N", 0.2717, 0.3207, 0.7575], ["Al", 0.9454, 0.1119, 0.631], ["Al", 0.6522, 0.7121, 0.5186], ["N", 0.0209, 0.3104, 0.7581], ["O", 0.4993, 0.3292, 0.8921], ["O", 0.9418, 0.8656, 0.8999], ["O", 0.3488, 0.8606, 0.439], ["O", 0.4636, 0.2344, 0.8119], ["N", 0.7976, 0.2062, 0.8136], ["N", 0.5453, 0.2412, 0.5158], ["N", 0.6619, 0.0887, 0.6902], ["O", 0.4222, 0.1125, 0.7332], ["O", 0.2728, 0.0737, 0.8033], ["Al", 0.1979, 0.5829, 0.924], ["Al", 0.2959, 0.3495, 0.6595], ["Al", 0.0244, 0.0193, 0.7105], ["N", 0.1739, 0.7289, 0.6735], ["Al", 0.217, 0.0753, 0.9229], ["O", 0.4312, 0.6826, 0.6917], ["N", 0.9039, 0.5567, 0.7632], ["Al", 0.7397, 0.7887, 0.6939], ["Al", 0.3146, 0.0699, 0.6936], ["O", 0.3445, 0.1435, 0.5597], ["O", 0.138, 0.3168, 0.673], ["O", 0.7697, 0.3253, 0.7331], ["Al", 0.654, 0.6588, 0.925], ["Al", 0.061, 0.5271, 0.5639], ["O", 0.5377, 0.1759, 0.9603], ["N", 0.8248, 0.9913, 0.6156], ["O", 0.4774, 0.7328, 0.5053], ["N", 0.8596, 0.3501, 0.4369], ["N", 0.1563, 0.3937, 0.5458], ["Al", 0.9981, 0.3566, 0.6479], ["Al", 0.9001, 0.0641, 0.5089], ["Al", 0.3414, 0.8359, 0.9321], ["N", 0.8414, 0.9422, 0.8279], ["Al", 0.5854, 0.409, 0.519], ["Al", 0.9109, 0.4185, 0.7345], ["Al", 0.193, 0.4027, 0.491], ["N", 0.4662, 0.0127, 0.4806], ["N", 0.7349, 0.0749, 0.5312], ["O", 0.0362, 0.5203, 0.6194], ["N", 0.3827, 0.3631, 0.6112], ["N", 0.918, 0.9834, 0.4571], ["Al", 0.2754, 0.6387, 0.7079], ["Al", 0.5485, 0.5677, 0.6858], ["N", 0.9042, 0.7549, 0.6749], ["Al", 0.6135, 0.855, 0.7761], ["Al", 0.1349, 0.6549, 0.6257], ["Al", 0.8473, 0.2709, 0.8599], ["Al", 0.5245, 0.4462, 0.5989], ["N", 0.7447, 0.7483, 0.4722], ["N", 0.0471, 0.9933, 0.6558], ["Al", 0.8447, 0.5938, 0.663], ["O", 0.6253, 0.0187, 0.7819], ["O", 0.3136, 0.1869, 0.8911], ["Al", 0.1876, 0.8823, 0.6477], ["O", 0.9371, 0.1452, 0.8865], ["Al", 0.8776, 0.9205, 0.7689], ["Al", 0.7906, 0.177, 0.7072], ["O", 0.0667, 0.4669, 0.4652], ["Al", 0.3497, 0.3387, 0.914], ["O", 0.1516, 0.517, 0.8166], ["N", 0.0828, 0.8076, 0.6037], ["Al", 0.1778, 0.1377, 0.8425], ["N", 0.8873, 0.0745, 0.7396], ["O", 0.0449, 0.7206, 0.9672], ["Al", 0.5565, 0.8918, 0.8723], ["N", 0.7682, 0.0559, 0.9489], ["Al", 0.8514, 0.5219, 0.8143], ["N", 0.6861, 0.8186, 0.9055], ["O", 0.0531, 0.662, 0.5303], ["O", 0.3991, 0.878, 0.8815], ["Al", 0.6185, 0.1094, 0.4903], ["Al", 0.7753, 0.804, 0.8531], ["O", 0.2742, 0.5532, 0.4935], ["O", 0.3402, 0.5892, 0.7625], ["Al", 0.4073, 0.1837, 0.607], ["N", 0.2174, 0.7485, 0.9072], ["N", 0.6293, 0.6413, 0.9816], ["Al", 0.6401, 0.1359, 0.9212], ["O", 0.1376, 0.6479, 0.7426], ["O", 0.2283, 0.5903, 0.5868], ["N", 0.5893, 0.065, 0.871], ["O", 0.3385, 0.1893, 0.6578], ["Al", 0.2103, 0.6472, 0.7899], ["N", 0.1346, 0.1343, 0.9723], ["O", 0.5831, 0.5611, 0.8847], ["N", 0.8603, 0.8654, 0.9862], ["O", 0.2296, 0.8187, 0.5162], ["Al", 0.1509, 0.9933, 0.7745], ["N", 0.9252, 0.8999, 0.5328], ["Al", 0.6417, 0.1976, 0.5631], ["Al", 0.884, 0.5406, 0.8933], ["Al", 0.1716, 0.6752, 0.4944], ["O", 0.2407, 0.4458, 0.8971], ["Al", 0.7119, 0.0707, 0.8245], ["Al", 0.0492, 0.7475, 0.9146], ["O", 0.9403, 0.2858, 0.9649], ["N", 0.6249, 0.8394, 0.6533], ["N", 0.736, 0.2716, 0.9046], ["O", 0.5519, 0.5797, 0.6277], ["N", 0.7583, 0.8071, 0.7511], ["N", 0.3082, 0.9776, 0.9554], ["Al", 0.651, 0.715, 0.6122], ["Al", 0.1459, 0.3724, 0.7915], ["O", 0.152, 0.7129, 0.4441], ["O", 0.6823, 0.1551, 0.4439], ["N", 0.1502, 0.0008, 0.876], ["N", 0.808, 0.6412, 0.853], ["Al", 0.1447, 0.2558, 0.7242], ["N", 0.3736, 0.3605, 0.9701], ["Al", 0.7745, 0.4887, 0.5705], ["N", 0.2801, 0.2672, 0.4732], ["O", 0.0, 0.2481, 0.6042], ["Al", 0.645, 0.4105, 0.7525], ["N", 0.0382, 0.8861, 0.7478], ["O", 0.0446, 0.0815, 0.8097], ["O", 0.4458, 0.753, 0.9584], ["Al", 0.9296, 0.1801, 0.7813], ["O", 0.9205, 0.4388, 0.5547], ["O", 0.7832, 0.5988, 0.6119], ["Al", 0.0662, 0.8191, 0.5495], ["Al", 0.3792, 0.863, 0.4967], ["N", 0.6582, 0.365, 0.5759], ["Al", 0.5658, 0.0438, 0.7315], ["Al", 0.428, 0.5784, 0.5022], ["Al", 0.8707, 0.847, 0.4824], ["N", 0.34, 0.9324, 0.6645], ["N", 0.1721, 0.0907, 0.7259], ["Al", 0.0462, 0.7477, 0.7136], ["N", 0.7617, 0.5188, 0.9334], ["N", 0.5271, 0.4876, 0.4711], ["Al", 0.2942, 0.4505, 0.5731], ["N", 0.7068, 0.6174, 0.6977], ["O", 0.218, 0.7931, 0.8137], ["Al", 0.8617, 0.1908, 0.9324], ["N", 0.0426, 0.5811, 0.9011], ["N", 0.606, 0.7906, 0.8279], ["Al", 0.0953, 0.4513, 0.8644], ["O", 0.2963, 0.4823, 0.6904], ["O", 0.445, 0.4892, 0.5482], ["O", 0.1202, 0.1154, 0.4316], ["Al", 0.2449, 0.8539, 0.862], ["O", 0.9176, 0.4586, 0.6812], ["Al", 0.7762, 0.9321, 0.5635], ["Al", 0.3865, 0.1827, 0.5101], ["Al", 0.3606, 0.1869, 0.776], ["Al", 0.6418, 0.4113, 0.9043], ["Al", 0.4725, 0.1904, 0.8615], ["Al", 0.7626, 0.6342, 0.752], ["Al", 0.8115, 0.8958, 0.9332], ["Al", 0.9767, 0.0013, 0.8611], ["O", 0.5669, 0.1196, 0.6054], ["Al", 0.0154, 0.2985, 0.5531], ["O", 0.5193, 0.8842, 0.7317], ["N", 0.5216, 0.4311, 0.7183], ["O", 0.9881, 0.1856, 0.5195], ["O", 0.1434, 0.2953, 0.8397], ["Al", 0.6631, 0.0116, 0.6413], ["O", 0.8997, 0.2199, 0.6689], ["Al", 0.9473, 0.87, 0.6345]]}, "definitions": "The barrier for holes is the channel's valence edge less the insulator's, and that for electrons is the insulator's conduction edge less the channel's. By our own rule, the glass's valence edge passes over one filled level for every 20 anions, which in oxides usually puts it 0.2 to 0.7 eV under the highest, and with nitrogen can put it further. Its conduction edge passes over up to as many empty levels that are spread over fewer than ten atoms.", "notes_on_the_results": {"why_null": "On silicon, melts by this potential put the conduction edges of Al₂O₃, AlN and ZrO₂ 0.9 to 1.7 eV below those from internal photoemission. Si₃Ge wasn't compared, but its faces are mostly silicon, so its barriers are left null too where the cations are mostly Al or mostly Zr."}, "run_times": ["r²SCAN and HSE06 on the channel's crystal in our DFT code (8 atoms): 120 s on 16 vCPUs (Intel Xeon).", "melt, quench and vibrations of the glass with PET-MAD, 6 runs (132 atoms): 2,852 to 2,933 s each on 4 vCPUs (AMD EPYC).", "r²SCAN relaxation of the glass in our DFT code, 6 runs (132 atoms): 133 to 817 s each on 16 vCPUs (AMD EPYC, Intel Xeon).", "levels of the glass in our DFT code, once with HSE06 and twice with dielectric-dependent PBE0, 6 runs (132 atoms): 118 to 254 s each on 16 vCPUs (AMD EPYC, Intel Xeon).", "melt and quench of the insulator on the channel with PET-MAD, 10 runs (257 atoms): 1,150 to 2,511 s each on 16 vCPUs (AMD EPYC).", "r²SCAN relaxation of the stack in our DFT code, 10 runs (257 atoms): 114 to 395 s each on 16 vCPUs (AMD EPYC, Intel Xeon)."]}